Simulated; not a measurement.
{"material": "amorphous La₅₆Al₄₄ oxide", "family": "amorphous high-κ oxides", "design": {"base": "La", "second": "Al", "second_percent": 44, "third": null, "third_percent": 0, "fourth": null, "fourth_percent": 0, "nitrogen": 0}, "nominal_atomic_percent": {"Al": 17.6, "La": 22.4, "O": 60.0}, "method": "The learned potential PET-MAD-S 1.6 cooled 6 melts of about 100 atoms (starting temperature 3500 to 4000 K) at 77 to 88 K/ps, with its pressure corrected to DFT's, to 45% of their starting temperature, and then to 300 K in a few ps. r²SCAN+rVV10 then relaxed each glass's atoms and volume at 0 K. Springs kept the hot anions from pairing. So fast a quench leaves more disorder than a real glass has, and the composition may really crystallise or unmix. VASP then calculated the cells in r²SCAN+rVV10 at one k-point, without spin. A cell counts as relaxed if no force is over 0.15 eV/Å. A learned potential proposes how the ions follow a strain or a field, and directions in which it slides are pinned. That can leave one cell's modulus a fifth too high. The moduli are Voigt's averages, an upper bound. Neighbours are counted within 1.32 times the cation's usual distance to its three nearest anions, and their means are over the cations. The mean bond length averages each kind of bond's median. The formation energy is from the elements' crystals and molecules, whose runs had their own cutoff and k-meshes, with no correction. The electrons' responses are plain r²SCAN's. The spectrum is of independent electrons on a finer mesh, with the empty bands raised by HSE06's shift. Tauc's line is fitted where α is 30,000 to 200,000 per cm, and no gap is given where it ends well below the cells' lowest transitions. The index is at 633 nm, from ε∞ in a finite field, with that spectrum's dispersion.", "check_against_measurements": {"summary": "Against measurements on dense films and bulk glasses of oxides and oxynitrides, this method's mean error, and its root-mean-square error in a change, were: density 1% low and 5% (45 cases); Young's modulus 18% low and 21% (29 cases); index 1% high and 3% (34 cases); dielectric constant κ 3% low and 37% (76 cases); Tauc gap 13% low and 23% (31 cases, and 1 with no value). Over amorphous materials of all sorts, they were 1% high and 2% for 50 bond lengths, and 1% high and 13% for 53 coordination numbers. No formation energy or thermal conductivity was compared.", "properties": {"density": {"bar": "met", "least_change_taken_as_resolved": "12%"}, "Young's modulus": {"bar": "missed, with an error in a change of 21% (23% among films), against a bar of 11% and 64% for predicting no change", "least_change_taken_as_resolved": "26%"}, "refractive index": {"bar": "missed, with an error in a change of 4.1% among films, against a bar of 3.5% and 19% for predicting no change", "least_change_taken_as_resolved": "7%"}, "dielectric constant κ": {"bar": "missed, with an error in a change of 37% (45% among films), against a bar of 15% and 90% for predicting no change", "least_change_taken_as_resolved": "57%"}, "Tauc gap": {"bar": "missed, with an error in a change of 23%, against a bar of 9% and 39% for predicting no change", "least_change_taken_as_resolved": "26%"}, "mean bond length": {"bar": "missed, with an error in a change of 2.7% among films, against a bar of 2% and 22% for predicting no change", "least_change_taken_as_resolved": "4%"}, "mean coordination number": {"bar": "missed, with an error in a change of 13% (15% among films), against a bar of 10% and 69% for predicting no change", "least_change_taken_as_resolved": "17%"}}}, "known_limit": "In the comparison with measurements, five of nine films with much La or Zr had a calculated κ of 1.6 to 1.8 times the measured one, though two of LaLuO₃ had a third too little. So a rise in κ that comes from adding either may not be real.", "density_g_per_cm3": {"mean": 5.133, "standard_error": 0.045, "cells": 6}, "youngs_modulus_gpa": {"mean": 86.715, "standard_error": 3.413, "cells": 6}, "refractive_index": {"mean": 1.908, "standard_error": 0.01, "cells": 4}, "static_dielectric_constant": {"mean": 18.404, "standard_error": 0.898, "cells": 4}, "tauc_gap_ev": {"mean": 5.493, "standard_error": 0.08, "cells": 4}, "mean_coordination": {"mean": 5.596, "standard_error": 0.061, "cells": 6}, "mean_bond_length_angstrom": {"mean": 2.254, "standard_error": 0.006, "cells": 6}, "formation_energy_ev_per_atom": {"mean": -3.515, "standard_error": 0.005, "cells": 6}, "reuss_lower_bound_on_youngs_modulus_gpa": 73.588, "neighbours": {"Al": {"O": {"number": 4.104, "median_distance_angstrom": 1.77}}, "La": {"O": {"number": 6.776, "median_distance_angstrom": 2.487}}, "O": {"Al": {"number": 1.208, "median_distance_angstrom": 1.77}, "La": {"number": 2.522, "median_distance_angstrom": 2.487}}}, "spectrum": {"note": "Near and below the gap it includes the defect states that so fast a quench leaves.", "photon_energy_ev": [4.5, 5.0, 5.5, 6.0, 6.5, 7.0, 7.5, 8.0, 8.5], "epsilon_2": [0.0, 0.008, 0.066, 0.303, 1.063, 2.413, 3.455, 3.647, 3.733]}, "notes_on_the_results": {"remarks": ["HSE06's highest filled and lowest empty levels at Γ, which may be a defect's, lie 4.87, 4.76, 5.15, 4.94 eV apart in the cells. It puts the six levels on each side of the gap 1.16 eV further apart, on average, than r²SCAN does.", "Tauc's line is fitted to the cells' mean r²SCAN spectrum of independent electrons, raised by that much, where α is 30,000 to 200,000 cm⁻¹. α first reaches 10,000 cm⁻¹ at 5.60 eV and 100,000 cm⁻¹ at 6.35 eV.", "The cells' own indices are 1.904, 1.934, 1.887, 1.907, and those cells' mean density is 5.088 g/cm³."]}, "run_times": ["melt and quench on the learned potential PET-MAD-S 1.6 (with VASP's single points, to correct its pressure), 6 runs (100 atoms): 6,415 to 9,194 s each on 4 vCPUs (AMD EPYC, Intel Xeon).", "r²SCAN+rVV10 relaxation in VASP, 6 runs (100 atoms): 487 to 689 s each on 16 vCPUs (AMD EPYC).", "r²SCAN response to a field in VASP, 4 runs (100 atoms): 2,540 to 3,140 s each on 16 vCPUs (AMD EPYC, Intel Xeon).", "r²SCAN+rVV10 force constants in VASP, 4 runs (100 atoms): 886 to 1,556 s each on 16 vCPUs (AMD EPYC).", "r²SCAN+rVV10 elastic constants in VASP, 6 runs (100 atoms): 1,343 to 2,315 s each on 16 vCPUs (AMD EPYC).", "HSE06 levels in VASP, 4 runs (100 atoms): 283 to 625 s each on 16 vCPUs (AMD EPYC, Intel Xeon).", "r²SCAN optical spectrum in VASP, 4 runs (100 atoms): 888 to 1,522 s each on 16 vCPUs (AMD EPYC)."]}